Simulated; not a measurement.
{"formula": "Mo15Se19", "space_group": "R-3c", "property": "Bader charges", "method": {"name": "r²SCAN, with Bader's analysis of the density", "program": "our DFT code", "known_error": "In our tests on over 100 crystals, our DFT code's and VASP's mean charges of an element differed by 0.01 e in the median, and by about 0.3 e at most, in perchlorates, where our DFT code's match a calculation with all the electrons."}, "notes": ["Sites are numbered by element in the order of the structure's list, and are given only where an element's atoms differ by 0.05 e or more.", "A Bader charge is not an oxidation state: in a salt it's usually smaller, and in an alloy it also counts how the atoms share the space.", "Our own script averages the atoms' charges, and gives any maximum of the density on a bond between two like atoms of a non-metal or metalloid to those atoms.", "Electrons between the atoms, as in an electride, count as an atom's unless the density has a maximum there."], "values": {"mean_charges_e": {"Mo": 0.84, "Se": -0.66}, "charges_of_unlike_sites_e": {"Mo1": 0.72, "Mo2": 0.86, "Mo3": 0.88, "Se1": -0.54, "Se2": -0.57, "Se3": -0.69, "Se4": -0.68, "Se5": -0.7}, "mean_basin_volumes_Å3": {"Mo": 14.1, "Se": 29.3}}, "structure": {"cell": {"a": 9.647, "c": 59.134}, "sites": [["Mo", "18e", 0.1592, 0, 0.25], ["Mo", "36f", 0.0114, 0.164, 0.7113], ["Mo", "36f", 0.0192, 0.1671, 0.9803], ["Se", "12c", 0, 0, 0.0539], ["Se", "12c", 0, 0, 0.1772], ["Se", "18e", 0.6904, 0, 0.25], ["Se", "36f", 0.0083, 0.3744, 0.6825], ["Se", "36f", 0.01, 0.37, 0.9517]], "relaxed_in": "r²SCAN", "starting_structure": "a measured one from the Crystallography Open Database"}, "ground_state": {"method": "r²SCAN", "program": "our DFT code", "energy_above_hull_meV_per_atom": 49, "magnetic_order": "none"}, "notes_on_the_results": {"notes": ["The basins leave out 3% of the cell, where the density is under 0.001 electrons per bohr³."]}, "run_times": {"this_property": ["Our DFT code, r²SCAN single point with Bader charges (68 atoms, 50 k-points): 88 s on 16 vCPUs (AMD EPYC)."]}}